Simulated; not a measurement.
{"formula": "C12H10Br2O6", "space_group": "P2_1/c", "property": "electric field gradients and quadrupole couplings", "method": {"name": "r²SCAN+rVV10", "program": "dft", "known_error": "In our tests on 74 crystals, 83 quadrupole couplings of various elements lay typically 10% from the measured ones, and within 25% four times in five, though small ones can be far off."}, "notes": ["The gradients are for atoms at rest. Vzz is the tensor's principal value of largest size. A coupling is the size of eQVzz/h, for the isotope's tabulated quadrupole moment Q (Stone, IAEA, INDC(NDS)-0833, 2021). A site's number counts its element's sites in the structure's order.", "Our tests had no ²H. Where water or a CH₃, NH₃ or NH₄ group turns, a measured coupling is an average, and can be far smaller."], "caution": "Some of these results are doubtful; see the notes after them.", "structure": {"cell": {"a": 10.054, "b": 4.926, "c": 15.25, "beta": 116.3}, "sites": [["C", "4e", 0.0332, 0.207, 0.1491], ["C", "4e", 0.141, 0.0813, 0.6493], ["C", "4e", 0.2292, 0.6727, 0.4161], ["C", "4e", 0.3696, 0.6655, 0.9638], ["C", "4e", 0.4059, 0.5035, 0.8959], ["C", "4e", 0.4596, 0.6705, 0.06], ["H", "4e", 0.0347, 0.0226, 0.1098], ["H", "4e", 0.0511, 0.1523, 0.2229], ["H", "4e", 0.1222, 0.0315, 0.5749], ["H", "4e", 0.1319, 0.603, 0.1859], ["H", "4e", 0.2537, 0.1571, 0.6897], ["O", "4e", 0.1144, 0.6715, 0.9012], ["O", "4e", 0.2254, 0.064, 0.8942], ["O", "4e", 0.3314, 0.5246, 0.808], ["Br", "4e", 0.4191, 0.6193, 0.6473]], "relaxed_in": "r²SCAN+rVV10", "starting_structure": "a measured one from the Crystallography Open Database"}, "values": {"sites": {"C1": {"Vzz_1e21_V_per_m2": 5.34, "asymmetry": 0.06}, "C2": {"Vzz_1e21_V_per_m2": 0.88, "asymmetry": 0.2}, "C3": {"Vzz_1e21_V_per_m2": 3.06, "asymmetry": 0.82}, "C4": {"Vzz_1e21_V_per_m2": 2.03, "asymmetry": 0.6}, "C5": {"Vzz_1e21_V_per_m2": 3.97, "asymmetry": 0.05}, "C6": {"Vzz_1e21_V_per_m2": -3.17, "asymmetry": 0.17}, "H1": {"Vzz_1e21_V_per_m2": 2.7, "asymmetry": 0.08, "isotope": "2H", "quadrupole_coupling_size_MHz": 0.187, "highest_NQR_line_MHz": 0.144}, "H2": {"Vzz_1e21_V_per_m2": 2.67, "asymmetry": 0.08, "isotope": "2H", "quadrupole_coupling_size_MHz": 0.184, "highest_NQR_line_MHz": 0.142}, "H3": {"Vzz_1e21_V_per_m2": 2.78, "asymmetry": 0.03, "isotope": "2H", "quadrupole_coupling_size_MHz": 0.192, "highest_NQR_line_MHz": 0.146}, "H4": {"Vzz_1e21_V_per_m2": 2.81, "asymmetry": 0.04, "isotope": "2H", "quadrupole_coupling_size_MHz": 0.194, "highest_NQR_line_MHz": 0.147}, "H5": {"Vzz_1e21_V_per_m2": 2.82, "asymmetry": 0.02, "isotope": "2H", "quadrupole_coupling_size_MHz": 0.195, "highest_NQR_line_MHz": 0.148}, "O1": {"Vzz_1e21_V_per_m2": 14.7, "asymmetry": 0.27, "isotope": "17O", "quadrupole_coupling_size_MHz": 9.08, "highest_NQR_line_MHz": 2.68}, "O2": {"Vzz_1e21_V_per_m2": -14.2, "asymmetry": 0.04, "isotope": "17O", "quadrupole_coupling_size_MHz": 8.77, "highest_NQR_line_MHz": 2.63}, "O3": {"Vzz_1e21_V_per_m2": -18.3, "asymmetry": 0.35, "isotope": "17O", "quadrupole_coupling_size_MHz": 11.4, "highest_NQR_line_MHz": 3.33}, "Br": {"Vzz_1e21_V_per_m2": 77.5, "asymmetry": 0.19, "Vzz_axis": "towards a neighbouring C", "isotope": "79Br", "quadrupole_coupling_size_MHz": 578, "highest_NQR_line_MHz": 291}}}, "ground_state": {"method": "r²SCAN+rVV10", "program": "dft", "energy_above_hull_meV_per_atom": 297, "magnetic_order": "none"}, "notes_on_the_results": {"notes": ["By Löwdin's projections, Br's p orbital along the axis of Vzz holds 1.15 electrons, and the two across it 1.91 each on average. These counts move charge from anions to cations, so they compare only between sites with like neighbours, and to about 0.03 electron. In our tests such counts followed large changes of a gradient, but not always those of about 10%.", "Where the asymmetry is near 1, Vzz's sign and axis say little.", "The remaining notes are on the crystal's structure and ground state.", "In our tests on crystals of molecules, so narrow a gap in r²SCAN+rVV10 was typically 25 to 40% narrower than HSE06's, which may itself be too narrow."]}, "run_times": {"this_property": ["r²SCAN+rVV10 single point with electric field gradients (60 atoms, 60 k-points): 35 s on 16 vCPUs (Intel Xeon).", "r²SCAN+rVV10 single point (60 atoms, 60 k-points): 64 s on 16 vCPUs (Intel Xeon).", "Together these used 26 vCPU-minutes."]}}